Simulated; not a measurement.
{"formula": "Sr3Cu2FeO9", "space_group": "P-3m1", "property": "plasma frequency and Fermi velocity", "method": {"name": "r²SCAN", "program": "The DFT code and BoltzTraP2 26.3.1", "known_error": "In our tests on 28 metals, its plasma frequencies missed the measured ones by 13% in the median and were mostly too high, most of all in the magnets Fe and FeSn, at 1.7 and 2.6 times the measured."}, "notes": ["BoltzTraP2 interpolated the bands from 204 irreducible k-points. The sums over the Fermi surface are at 300 K, without spin–orbit coupling. The plasma frequency is Drude's, unscreened. All electrons are taken to have one mean free path λ, which isn't calculated. Correlations that make electrons heavier are left out.", "These are the figures of the magnetic order that is given, and can change much with that order.", "The remaining notes are on the crystal's structure and ground state.", "r²SCAN binds monovalent Cu in oxides too weakly against divalent Cu and the metal, by about 0.1 eV for each Cu atom in our test against measurement. So it makes Cu₂O unstable against CuO and Cu, though the real one is stable.", "Without a U, r²SCAN can turn an insulating oxide or halide with moments into a metal.", "r²SCAN can give a metal moments that are too large, or that the real one lacks, and can choose the wrong order."], "values": {"plasma_frequency_eV": 1.3, "rms_fermi_velocity_1e5_m_per_s": 1.34, "resistivity_times_mean_free_path_1e-16_ohm_m2": 41.2, "lowest_plasma_frequency_eV": 0.71, "highest_plasma_frequency_eV": 1.52, "resistivity_times_mean_free_path_along_best_axis_1e-16_ohm_m2": 30.3, "resistivity_times_mean_free_path_along_worst_axis_1e-16_ohm_m2": 147}, "structure": {"cell": {"a": 5.409, "c": 6.664}, "sites": [["Sr", "1a", 0, 0, 0], ["Sr", "2d", "1/3", "2/3", 0.3285], ["Cu", "2d", "1/3", "2/3", 0.8369], ["Fe", "1b", 0, 0, 0.5], ["O", "3e", 0.5, 0, 0], ["O", "6i", 0.1617, 0.8383, 0.6592]], "relaxed_in": "r²SCAN", "starting_structure": "a calculated one from the Alexandria database"}, "ground_state": {"method": "r²SCAN", "program": "dft", "energy_above_hull_meV_per_atom": 73, "magnetic_order": "antiferromagnetic"}, "notes_on_the_results": {"notes": ["The plasma frequency is 1.52 eV in the ab plane and 0.71 along c, with a root mean square of 1.30. On their own k-mesh, these sums have 0.41 states per eV and atom at the Fermi level.", "The resistivity times λ is 30.3 × 10⁻¹⁶ Ω m² in the ab plane and 147 along c, with a harmonic mean of 41.2."]}, "run_times": {"this_property": ["r²SCAN single point with band energies, 5 runs (30 atoms, 243 k-points, spin-polarised): from 16 s (bands at 31 k-points) to 2.7 min (bands at 320 k-points) on 16 vCPUs, summing to 6.7 min.", "BoltzTraP2, band interpolation and Boltzmann transport, 3 runs (30 atoms, 24 bands): from 4 s (31 irreducible k-points) to 5 s (204 irreducible k-points) on 4 vCPUs (AMD EPYC), summing to 13 s.", "Together these used 1.8 vCPU-hours."]}}